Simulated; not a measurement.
{"formula": "CaMn4Si5O15", "space_group": "P-1", "property": "magnetic ground state among collinear orders", "method": {"name": "r²SCAN+U (U = 1.7 eV on Mn)", "program": "dft", "known_error": "On oxides and halides with a U in our tests, it told rightly whether a magnet has a net moment or is an antiferromagnet in 158 of 184, missed measured ordered moments by 0.3 μB on average, and gave an order to 10 of 11 that really have none. Its competing phases and elements may have used one too. Put on one zero, their energies agreed within 0.13 meV per atom in nine of ten, but about one magnetic run in fifty ended in another state."}, "notes": ["The moments are spins alone, and a site's is that within a sphere whose radius is about 0.4 of its atom's shortest bond.", "A label such as Mn1 counts that element's sites, in the structure's order.", "In our tests on oxides of divalent Mn or Ni, the gap in r²SCAN with a U was mostly too narrow, by up to 1.8 eV."], "caution": "Some of these results are doubtful; see the notes after them.", "structure": {"cell": {"a": 6.721, "b": 7.724, "c": 11.846, "alpha": 105.5, "beta": 92.39, "gamma": 93.79}, "sites": [["Ca", "2i", 0.1348, 0.0464, 0.192], ["Mn", "2i", 0.299, 0.3051, 0.4781], ["Mn", "2i", 0.3126, 0.4924, 0.7708], ["Mn", "2i", 0.3752, 0.683, 0.0552], ["Mn", "2i", 0.4671, 0.8828, 0.3517], ["Si", "2i", 0.0026, 0.7794, 0.3748], ["Si", "2i", 0.1377, 0.2705, 0.9704], ["Si", "2i", 0.2087, 0.4616, 0.2389], ["Si", "2i", 0.2533, 0.7466, 0.5896], ["Si", "2i", 0.3446, 0.9268, 0.8459], ["O", "2i", 0.0165, 0.5795, 0.2794], ["O", "2i", 0.0532, 0.7431, 0.5045], ["O", "2i", 0.0816, 0.7422, 0.0879], ["O", "2i", 0.1316, 0.3177, 0.1131], ["O", "2i", 0.1577, 0.9298, 0.352], ["O", "2i", 0.1985, 0.0563, 0.9354], ["O", "2i", 0.1994, 0.8638, 0.7222], ["O", "2i", 0.2354, 0.2017, 0.6313], ["O", "2i", 0.2467, 0.3269, 0.317], ["O", "2i", 0.3071, 0.5525, 0.6003], ["O", "2i", 0.3093, 0.4007, 0.9359], ["O", "2i", 0.3861, 0.7524, 0.8893], ["O", "2i", 0.3949, 0.6005, 0.2314], ["O", "2i", 0.4409, 0.8436, 0.5407], ["O", "2i", 0.4622, 0.9545, 0.1769]], "relaxed_in": "r²SCAN+U (U = 1.7 eV on Mn)", "starting_structure": "a measured one from the Crystallography Open Database"}, "values": {"magnetic_order": "ferrimagnetic", "kind_of_order_is_decided_in_this_method": true, "net_moment_μB_per_formula_unit": 0.0, "site_moments_μB": {"Mn1": 4.04, "Mn2": [4.24, -4.24], "Mn3": [4.2, -4.2], "Mn4": -4.25, "O10": [0.05, 0.01], "O13": [0.03, -0.06], "O15": [0.0, -0.04]}, "list_of_orders": [{"order": "spins opposed in all of the Mn1–Mn4 pairs at 3.20 Å, none of the Mn2–Mn4 pairs at 3.35 Å and all of the Mn1–Mn1 pairs at 5.14 Å", "energy_meV_per_magnetic_atom": -4.5}, {"order": "spins opposed in all of the Mn1–Mn4 pairs at 3.20 Å, none of the Mn2–Mn4 pairs at 3.35 Å and none of the Mn1–Mn1 pairs at 5.14 Å", "energy_meV_per_magnetic_atom": -4.5}, {"order": "the ground state's order (spins opposed in all of the Mn1–Mn4 pairs at 3.20 Å and half of the Mn2–Mn4 pairs at 3.35 Å)", "energy_meV_per_magnetic_atom": -4.4}, {"order": "parallel spins", "energy_meV_per_magnetic_atom": 0}]}, "ground_state": {"method": "r²SCAN+U", "program": "dft", "energy_above_hull_meV_per_atom": 0}, "notes_on_the_results": {"notes": ["By their coarse meshes of k-points, the list's energies can be several meV off.", "Spins are opposed in all of the Mn1–Mn4 pairs at 3.20 Å and in all of the Mn2–Mn3 pairs at 3.29 Å.", "No state is clearly lower than this one, of those found from 45 collinear starts. The list's distances and energies, per Mn, are from rougher runs with fewer k-points, on the structure relaxed from parallel spins. With the full k-points, and relaxed only where that promised a gain, this state lies 4.3 meV per Mn below parallel spins. Relaxing this order promised next to no gain, so its structure is the one to which the parallel start relaxed. The list leaves out further states, from −4.2 up."]}}